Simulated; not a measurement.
{"formula": "Mg4Ag5Al", "space_group": "P4/mmm", "property": "Bader charges", "method": {"name": "r²SCAN, with Bader's analysis of the density", "program": "our DFT code", "known_error": "In our tests on over 100 crystals, our DFT code's and VASP's mean charges of an element differed by 0.01 e in the median, and by about 0.3 e at most, in perchlorates, where our DFT code's match a calculation with all the electrons."}, "notes": ["Sites are numbered by element in the order of the structure's list, and are given only where an element's atoms differ by 0.05 e or more.", "A Bader charge is not an oxidation state: in a salt it's usually smaller, and in an alloy it also counts how the atoms share the space.", "Our own script averages the atoms' charges, and gives any maximum of the density on a bond between two like atoms of a non-metal or metalloid to those atoms.", "Electrons between the atoms, as in an electride, count as an atom's unless the density has a maximum there."], "values": {"mean_charges_e": {"Mg": 1.56, "Ag": -1.46, "Al": 1.1}, "charges_of_unlike_sites_e": {"Ag1": -1.55, "Ag2": -1.58, "Ag3": -1.31}, "mean_basin_volumes_Å3": {"Mg": 6.2, "Ag": 27.9, "Al": 11.3}}, "structure": {"cell": {"a": 3.231, "c": 16.859}, "sites": [["Mg", "2g", 0, 0, 0.1017], ["Mg", "2g", 0, 0, 0.3043], ["Ag", "1c", 0.5, 0.5, 0], ["Ag", "2h", 0.5, 0.5, 0.2037], ["Ag", "2h", 0.5, 0.5, 0.4089], ["Al", "1b", 0, 0, 0.5]], "relaxed_in": "r²SCAN", "starting_structure": "a calculated one from the Alexandria database"}, "ground_state": {"method": "r²SCAN", "program": "our DFT code", "energy_above_hull_meV_per_atom": 18, "magnetic_order": "none"}, "run_times": {"this_property": ["Our DFT code, r²SCAN single point with Bader charges (10 atoms, 484 k-points): 21 s on 4 vCPUs (AMD EPYC)."]}}